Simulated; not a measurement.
{"material": "amorphous SiO₂/largely crystalline HfO₂ with an oxide layer of 75% Sm and 25% Al", "family": "dipole layers between amorphous silica and largely crystalline hafnia", "design": {"dopant": "Sm", "codopant": "Al", "share": 25}, "added_cations_1e14_per_cm2": {"Al": 1.81, "Sm": 5.44}, "method": "Learned potentials made this structure. NEP89 quenched the two films, and PET-MAD relaxed them, and then, with every mass set to 25 u, melted the middle of the stack at 5000 K, held it at 3200 K for 4.5 ps, cooled it to 1400 K in 9 ps and then to 100 K, and relaxed it. r²SCAN in our DFT code at 500 eV (PAW, Γ point, dipole correction) then relaxed it for up to 12 steps, towards 0.12 eV/Å. Atoms tagged 0 stayed where the potentials put them, and those tagged 2 moved as one body. The undoped stacks' and crystalline oxides' values were calculated beforehand in our DFT code, with the same PAW files. A threshold shift is the vacuum step of a blank, which is the same stack with a layer of HfO₂, less this stack's. The learned potential is poor for open 4f shells, so it melted Y in place of Sm, and only the DFT relaxation tells the two apart. There Sm is trivalent, with its 4f electrons held in the core, so their levels are left out of the gap.", "check_against_measurements": "This method missed its check: for six elements, differences between mean shifts were 0.32 V off, where 0.25 was allowed and predicting no change gives 0.44. That supports a large change's direction, and not its size. The other quantities are unchecked. Measured with Al alone, in other stacks: +40 mV for each 10¹⁴/cm² (Suarez-Segovia et al., IEEE Electron Device Letters), and +0.12 V for 0.56 nm of its oxide (Zheng et al., IEEE Transactions on Electron Devices, 2022). No measured shift was compared for Sm.", "limits": "There is no silicon channel, gate metal or fixed charge, and the layer was put at the interface by hand. The potentials have no explicit long-range electrostatics. PET-MAD's energies favour large dipoles more than r²SCAN's do, so it probably exaggerates differences between layers. The slab's free faces can set its gap. The melt's height is fixed by an assumed volume for each oxide, which the added thickness mostly repeats.", "note": "This is one small glass. Its step scatters from glass to glass by 0.6 to 1.2 V, depending on the layer, so only the mean of many is a prediction. A state's shares are as our DFT code divides it among the atoms, and another division would give other shares.", "caution": "Some of these results are doubtful; see the notes after them.", "zero_of_the_shifts": "The blank only adds HfO₂ to HfO₂, which should shift nothing, yet its vacuum step lies 0.26 ± 0.05 V from that of the stack with no layer, for an unknown cause. So the zero of these shifts is unsure by about that much, and those from the blank were mostly more negative than the measured ones.", "threshold_shift_of_all_cells_V": {"mean": -0.41, "standard_error": 0.08, "cells": 128, "mean_from_the_stack_with_no_layer": -0.145}, "r2SCAN": {"vacuum_step_hafnia_less_silica_eV": -0.614, "slab_gap_eV": 4.263, "highest_filled_state_shares": {"O": 0.95, "Si": 0.0, "Hf": 0.05, "Sm": 0.0, "Al": 0.0}, "lowest_empty_state_shares": {"O": 0.52, "Si": 0.02, "Hf": 0.37, "Sm": 0.08, "Al": 0.01}, "threshold_shift_V": -1.227, "largest_force_left_eV_per_angstrom": 0.118, "dopants": {"Al": {"effective_coordination_number": 3.94, "oxygen_bond_angstrom": 1.754, "share_of_its_oxygens_on_Si": 0.38, "share_of_its_oxygens_on_Hf": 0.5}, "Sm": {"effective_coordination_number": 5.11, "oxygen_bond_angstrom": 2.298, "share_of_its_oxygens_on_Si": 0.44, "share_of_its_oxygens_on_Hf": 0.52}}, "Si_O_Si_bridges": 43, "oxygens_on_one_Si": 10, "O_O_bonds": 0}, "structure_from_the_learned_potentials": {"cell_angstrom": [10.5, 10.5, 29.0], "elements": "O Si O Si O O Si Si O Si O Si O O O O Si O O O O Si Si O O O Si O O O O O Si O O O O Si O O O O Si O O Si Si Si O O O Si O O Si O O O O O O Si Si O O O O O Si Si Si Si O Hf O O Hf O O O Hf Hf O O O Hf O Hf O Hf O O Hf O O O O Hf O O O O O Hf Hf O O Hf Hf O O Hf Hf O Hf O O Hf O O O O O O O O Hf O Hf O Hf O O O O O O Hf O O O Hf Hf Hf O Sm Sm O O Al O O Al O O O Sm O Sm Sm O O O Sm", "tags": "00111000011111000101011110011001010101110110101111110011011000000000001111222222211212111121222212111111212122222222212111122221112212121111211111111111111111111111", "positions_angstrom": [[10.264, 2.8, 5.373], [2.263, 7.018, 6.917], [5.91, 7.67, 12.603], [7.842, 2.199, 10.858], [3.736, 7.697, 10.939], [3.798, 2.827, 8.162], [10.419, 5.594, 7.413], [8.931, 3.667, 5.882], [3.517, 6.931, 5.914], [4.893, 8.533, 11.754], [4.249, 0.884, 9.941], [3.751, 2.404, 9.711], [8.104, 5.773, 12.918], [5.805, 9.338, 10.65], [2.628, 7.058, 8.498], [5.298, 7.05, 7.738], [6.586, 6.3, 8.33], [9.04, 2.457, 9.807], [7.691, 7.498, 8.395], [9.012, 6.806, 10.625], [1.378, 5.684, 6.734], [1.152, 2.029, 11.464], [4.836, 10.407, 14.123], [7.168, 3.663, 11.249], [0.492, 0.655, 10.76], [4.754, 1.205, 6.221], [3.985, 2.627, 6.558], [6.828, 1.179, 10.169], [3.977, 3.232, 14.094], [5.816, 10.239, 8.191], [1.142, 0.468, 6.003], [4.3, 9.736, 12.729], [9.658, 3.0, 8.443], [5.856, 1.201, 13.942], [2.437, 2.69, 6.009], [2.327, 4.731, 12.844], [10.167, 6.987, 8.189], [9.148, 6.828, 12.255], [4.771, 3.451, 10.362], [6.0, 9.378, 14.71], [7.506, 3.908, 5.095], [1.345, 8.52, 10.493], [5.672, 0.146, 9.734], [3.308, 9.922, 7.313], [1.49, 1.701, 12.976], [5.055, 7.336, 6.151], [0.472, 9.767, 9.89], [9.086, 7.635, 9.239], [6.213, 5.677, 9.825], [4.982, 5.086, 12.247], [9.45, 9.173, 9.66], [1.116, 5.038, 11.819], [1.452, 8.335, 6.409], [1.031, 9.946, 8.41], [2.387, 7.314, 10.101], [2.327, 2.497, 10.434], [5.306, 8.948, 5.927], [1.759, 5.879, 10.591], [8.99, 8.27, 12.939], [5.923, 6.235, 5.285], [10.247, 4.506, 8.595], [1.723, 9.815, 6.988], [6.281, 4.722, 5.857], [6.855, 5.044, 7.346], [4.933, 3.802, 5.929], [8.547, 2.899, 7.264], [9.44, 5.187, 6.192], [0.447, 2.175, 7.858], [0.943, 2.064, 6.288], [4.836, 10.209, 6.886], [3.824, 4.721, 13.417], [5.796, 4.538, 10.911], [7.732, 5.626, 15.844], [0.798, 8.987, 18.422], [0.742, 6.311, 23.841], [0.737, 8.753, 23.903], [9.491, 2.365, 23.48], [2.487, 6.36, 21.882], [4.237, 6.31, 23.84], [2.488, 1.112, 21.898], [2.488, 7.606, 23.472], [4.295, 3.832, 17.991], [3.995, 10.312, 20.226], [9.488, 9.085, 22.089], [4.425, 7.583, 19.767], [5.99, 2.365, 23.48], [0.788, 8.246, 16.485], [9.323, 1.429, 16.475], [0.82, 5.438, 16.157], [2.552, 6.458, 19.799], [5.985, 6.364, 21.882], [2.715, 5.285, 18.061], [0.741, 4.947, 22.364], [2.488, 3.83, 22.083], [7.739, 8.753, 23.905], [0.739, 3.509, 23.899], [8.043, 10.484, 20.124], [9.488, 7.608, 23.473], [6.036, 5.004, 18.186], [0.809, 7.639, 19.986], [7.228, 7.736, 19.623], [4.563, 7.973, 16.688], [3.876, 2.462, 19.235], [9.605, 6.254, 19.774], [4.239, 10.199, 22.381], [9.65, 10.483, 18.008], [9.491, 6.36, 21.886], [1.052, 3.981, 17.524], [7.74, 10.201, 22.383], [5.99, 3.835, 22.085], [7.74, 1.067, 23.857], [2.489, 2.362, 23.481], [0.739, 10.199, 22.381], [9.492, 3.831, 22.081], [7.742, 4.947, 22.362], [0.742, 1.066, 23.857], [4.237, 8.751, 23.901], [9.577, 1.284, 19.716], [4.24, 1.065, 23.856], [2.426, 10.389, 18.172], [4.207, 5.089, 20.214], [2.798, 3.226, 16.74], [0.659, 10.477, 20.187], [5.99, 9.089, 22.093], [7.742, 3.51, 23.895], [5.989, 1.116, 21.898], [5.988, 7.607, 23.472], [9.478, 7.84, 18.416], [7.854, 9.204, 18.56], [0.489, 2.404, 16.207], [4.238, 4.946, 22.364], [2.488, 9.085, 22.09], [7.827, 5.234, 20.278], [9.49, 1.112, 21.9], [9.394, 5.109, 17.975], [7.737, 6.312, 23.836], [5.979, 9.839, 17.865], [2.477, 1.19, 19.752], [0.779, 5.13, 20.102], [7.693, 8.356, 16.595], [4.238, 3.508, 23.897], [7.632, 4.133, 17.176], [4.131, 9.178, 18.577], [5.994, 6.206, 19.846], [8.963, 0.244, 14.998], [7.882, 10.112, 13.392], [2.577, 6.887, 16.26], [3.653, 0.292, 15.111], [0.36, 3.567, 11.567], [5.583, 2.759, 14.792], [8.374, 1.664, 12.292], [5.682, 3.104, 16.546], [6.036, 8.836, 16.367], [0.803, 2.406, 19.088], [4.036, 5.856, 14.559], [6.51, 3.981, 14.005], [9.496, 6.896, 16.387], [8.531, 2.384, 18.212], [6.301, 6.206, 14.141], [8.491, 3.669, 13.497], [0.061, 6.005, 12.592], [8.352, 2.972, 15.619], [2.527, 7.863, 18.264], [2.306, 1.94, 14.944]]}, "structure_after_r2SCAN": {"cell_angstrom": [10.5, 10.5, 29.0], "elements": "O Si O Si O O Si Si O Si O Si O O O O Si O O O O Si Si O O O Si O O O O O Si O O O O Si O O O O Si O O Si Si Si O O O Si O O Si O O O O O O Si Si O O O O O Si Si Si Si O Hf O O Hf O O O Hf Hf O O O Hf O Hf O Hf O O Hf O O O O Hf O O O O O Hf Hf O O Hf Hf O O Hf Hf O Hf O O Hf O O O O O O O O Hf O Hf O Hf O O O O O O Hf O O O Hf Hf Hf O Sm Sm O O Al O O Al O O O Sm O Sm Sm O O O Sm", "tags": "00111000011111000101011110011001010101110110101111110011011000000000001111222222211212111121222212111111212122222222212111122221112212121111211111111111111111111111", "positions_angstrom": [[10.264, 2.8, 5.373], [2.263, 7.018, 6.917], [5.969, 7.458, 12.489], [7.922, 2.126, 10.844], [3.748, 7.582, 10.921], [3.798, 2.827, 8.162], [10.419, 5.594, 7.413], [8.931, 3.667, 5.882], [3.517, 6.931, 5.914], [4.97, 8.362, 11.683], [4.315, 0.82, 9.957], [3.814, 2.334, 9.693], [8.121, 5.673, 12.73], [5.828, 9.186, 10.559], [2.628, 7.058, 8.498], [5.298, 7.05, 7.738], [6.586, 6.3, 8.33], [9.091, 2.348, 9.76], [7.691, 7.498, 8.395], [9.121, 6.725, 10.568], [1.378, 5.684, 6.734], [1.234, 1.916, 11.455], [5.144, 10.247, 13.973], [7.262, 3.594, 11.111], [0.531, 0.561, 10.775], [4.754, 1.205, 6.221], [3.985, 2.627, 6.558], [6.924, 1.013, 10.26], [4.144, 2.962, 13.959], [5.816, 10.239, 8.191], [1.142, 0.468, 6.003], [4.412, 9.547, 12.691], [9.658, 3.0, 8.443], [6.072, 1.059, 13.657], [2.437, 2.69, 6.009], [2.47, 4.561, 12.758], [10.167, 6.987, 8.189], [9.254, 6.657, 12.184], [4.878, 3.353, 10.286], [6.397, 9.271, 14.466], [7.506, 3.908, 5.095], [1.355, 8.445, 10.478], [5.725, 0.062, 9.755], [3.308, 9.922, 7.313], [1.588, 1.569, 12.951], [5.055, 7.336, 6.151], [0.498, 9.702, 9.886], [9.092, 7.615, 9.23], [6.248, 5.652, 9.8], [5.069, 4.939, 12.153], [9.458, 9.142, 9.692], [1.225, 4.878, 11.788], [1.452, 8.335, 6.409], [1.031, 9.946, 8.41], [2.395, 7.238, 10.101], [2.393, 2.402, 10.416], [5.306, 8.948, 5.927], [1.774, 5.796, 10.571], [9.258, 8.046, 12.959], [5.923, 6.235, 5.285], [10.247, 4.506, 8.595], [1.723, 9.815, 6.988], [6.281, 4.722, 5.857], [6.855, 5.044, 7.346], [4.933, 3.802, 5.929], [8.547, 2.899, 7.264], [9.44, 5.187, 6.192], [0.447, 2.175, 7.858], [0.943, 2.064, 6.288], [4.836, 10.209, 6.886], [3.987, 4.448, 13.302], [5.892, 4.45, 10.837], [8.328, 5.085, 15.47], [1.163, 8.762, 18.128], [1.126, 5.946, 23.489], [1.121, 8.388, 23.551], [9.876, 2.0, 23.128], [2.872, 5.995, 21.53], [4.622, 5.945, 23.488], [2.873, 0.748, 21.546], [2.872, 7.241, 23.12], [4.591, 3.585, 17.826], [4.339, 9.997, 19.89], [9.872, 8.72, 21.737], [4.893, 7.333, 19.353], [6.375, 2.0, 23.128], [1.186, 8.154, 16.145], [9.585, 1.179, 16.268], [1.163, 5.213, 15.972], [2.949, 6.253, 19.47], [6.37, 5.999, 21.53], [3.101, 5.123, 17.772], [1.125, 4.582, 22.012], [2.873, 3.466, 21.731], [8.124, 8.388, 23.552], [1.123, 3.144, 23.547], [8.404, 10.11, 19.832], [9.873, 7.244, 23.121], [6.378, 4.845, 17.784], [1.153, 7.333, 19.651], [7.863, 7.333, 19.38], [4.976, 7.744, 16.327], [4.294, 2.188, 19.097], [9.884, 6.022, 19.405], [4.623, 9.834, 22.028], [9.961, 10.21, 17.737], [9.876, 5.996, 21.534], [1.299, 3.874, 17.483], [8.124, 9.836, 22.031], [6.375, 3.47, 21.733], [8.124, 0.702, 23.505], [2.874, 1.998, 23.129], [1.123, 9.834, 22.029], [9.877, 3.466, 21.729], [8.126, 4.582, 22.01], [1.126, 0.701, 23.505], [4.621, 8.386, 23.549], [9.928, 0.99, 19.452], [4.624, 0.7, 23.504], [2.792, 10.216, 17.808], [4.615, 4.809, 19.847], [2.998, 2.908, 16.766], [1.035, 10.143, 19.854], [6.374, 8.724, 21.741], [8.127, 3.145, 23.543], [6.374, 0.752, 21.546], [6.372, 7.242, 23.12], [9.894, 7.594, 18.004], [8.262, 8.879, 18.268], [0.597, 2.36, 16.075], [4.623, 4.582, 22.012], [2.872, 8.721, 21.738], [8.172, 4.847, 19.927], [9.874, 0.747, 21.548], [9.71, 4.828, 17.712], [8.121, 5.948, 23.483], [6.416, 9.59, 17.596], [2.833, 0.947, 19.43], [1.154, 4.824, 19.594], [7.943, 7.928, 16.278], [4.622, 3.143, 23.545], [7.957, 3.804, 16.986], [4.504, 8.987, 18.223], [6.402, 5.939, 19.501], [9.509, -0.064, 14.801], [8.245, 10.045, 13.182], [2.919, 6.697, 15.95], [4.097, 0.054, 15.125], [0.444, 3.437, 11.529], [5.82, 2.553, 14.622], [8.577, 1.66, 12.233], [5.869, 2.823, 16.38], [6.404, 8.661, 16.085], [1.118, 2.102, 18.91], [4.231, 5.543, 14.46], [6.644, 3.855, 13.873], [9.898, 6.721, 15.894], [8.837, 2.131, 18.046], [6.454, 6.113, 14.188], [8.782, 3.657, 13.533], [0.115, 5.761, 12.602], [8.304, 2.445, 15.45], [2.91, 7.708, 18.009], [2.515, 1.596, 14.97]]}, "notes_on_the_results": {"known_limit": "Where our DFT code holds a lanthanide's 4f shell in the core, it uses pslibrary's PAW files with an added f projector. That projector was set by agreement with VASP, so a repeat in VASP isn't wholly independent. "}, "run_times": ["melt and quench of 2 cells with the learned potential PET-MAD, 64 runs (164 atoms): 2,030 to 4,439 s each on 4 vCPUs (AMD EPYC, Intel Xeon).", "r²SCAN relaxation in our DFT code, 128 runs (164 atoms): 111 to 1,265 s each on 16 vCPUs (AMD EPYC, Intel Xeon).", "HSE06 single point in our DFT code, 4 runs (164 atoms): 467 to 897 s each on 16 vCPUs (AMD EPYC, Intel Xeon)."]}